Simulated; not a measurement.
{"formula": "La5AgSn2", "space_group": "I4/mmm", "property": "optical response and colour of a metal", "method": {"name": "r²SCAN", "program": "dft", "known_error": "In our tests on 21 metals, its reflectance near 633 nm missed the measured one by 4 percentage points in the median, but by 19 to 28 in copper, TiN and AuAl₂, and in an earlier test by 38 in VN."}, "notes": ["The spectrum is that of independent particles, without local fields or spin–orbit coupling. The free electrons' damping isn't calculated, but taken as 0.1 eV. The transitions between bands are smeared by 0.1 eV, and their lifetimes, which would smooth peaks and dips, are left out.", "A reflectance is a flat surface's at normal incidence, and the colour is that of its mirror reflection in daylight. They and ε are means over polarisations. The film is free-standing and has that mean ε, and the sunlight is AM1.5G. The sphere is far smaller than the wavelength, and a value for a range is a mean over photon energy.", "r²SCAN misplaces the f levels of La, so the transitions from or to them are unreliable.", "The lowest plasmon is taken as the first energy at which ε₁ rises through zero with an ε₂ under 2, or under 5 if that zero is sharp. The strongest peak of energy loss can lie far higher. Over 8 eV ε₁ often grazes zero, so the plasmon can be many eV wide, and another zero could have counted. Its energy hasn't been tested against measurement."], "values": {"unscreened_plasma_energy_of_free_electrons_eV": 3.27, "least_unscreened_plasma_energy_over_polarisations_eV": 2.74, "polarisation_of_plasmon_and_onset": "across c", "lowest_plasmon_eV": 10.94, "interband_onset_eV": null, "reflectance_percent": {"450 nm": 48, "550 nm": 61, "633 nm": 60, "650 nm": 60}, "permittivity_at_633_nm": {"ε1": -6.2, "ε2": 19}, "interband_ε2": {"0.5 eV": 102, "0.75 eV": 46, "1 eV": 34, "1.25 eV": 29, "1.5 eV": 25, "2 eV": 18, "3 eV": 11, "5 eV": 7.2}, "plasmonic_quality_−ε1/ε2_at_633_nm": 0.33, "colour_CIELAB": {"L*": 81, "a*": -2, "b*": 10, "C*": 10}, "sunlight_absorbed_by_an_opaque_piece_percent": 38, "daylight_through_a_10_nm_film_percent": 28, "width_of_hyperbolic_range_eV": 0.0, "absorption_of_a_small_sphere_in_water_um2_per_um3": {"400 to 700 nm": 20, "700 to 1350 nm": 5.2}, "mean_interband_ε2_from_800_to_2500_nm": 41}, "structure": {"cell": {"a": 7.282, "c": 9.237}, "sites": [["La", "2a", 0, 0, 0], ["La", "8f", 0.25, 0.25, 0.25], ["Ag", "2b", 0, 0, 0.5], ["Sn", "4c", 0, 0.5, 0]], "relaxed_in": "r²SCAN", "starting_structure": "a calculated one from the Alexandria database"}, "ground_state": {"method": "r²SCAN", "program": "dft", "energy_above_hull_meV_per_atom": 116, "magnetic_order": "none"}, "notes_on_the_results": {"notes": ["The free electrons' plasma energy is 3.27 eV (3.5 across c and 2.7 along c). The plasmon is given for light polarised across c, where the crystal conducts best. With the transitions between bands, the lowest plasmon lies at 10.94 eV, where that polarisation's ε₁ rises through zero and ε₂, with the free electrons' part, is 0.60.", "For light polarised across c, the ε₂ of the transitions between bands is already over 1 at 0.3 eV, the lowest energy that is looked at, so no onset is given. A clear window, in which it stays under 1 just above the plasmon, is looked for only where the plasmon lies under 5 eV.", "At 633 nm, depending on the polarisation, it reflects 58% across c and 63% along c, a contrast of 5 points.", "The absorption of a small sphere of it in water has no strong, clear peak between 0.5 and 5 eV, but rises to 73 μm² per μm³ by 5 eV. The sphere's plasmon needs ε₁ near −3.5 and a small ε₂.", "From 0.84 eV to 0.98 eV, ε₁ is negative for one polarisation and positive for another. But to count as hyperbolic it has to be larger in size than ε₂ in both, and no such range is 0.05 eV wide. Within that stretch it comes nearest at 0.92 eV, where ε is −24 + 32i across c and 1.8 + 45i along c."]}, "run_times": {"this_property": ["r²SCAN single point with independent-particle optics (8 atoms, 7×7×7 k-mesh, 180 bands, k·p interpolation between the k-points): 3.1 min on 4 vCPUs (Intel Xeon)."]}}